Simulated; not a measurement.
{"formula": "C2H2CaO4", "space_group": "P4_32_12", "property": "Raman spectrum", "method": {"name": "harmonic modes at Γ, from force constants by displacements in r²SCAN+rVV10, and Born charges and Raman tensors by perturbation theory in r²SCAN, with Placzek's formula for a powder's areas at 532 nm and 300 K, off resonance", "program": "The DFT code, with our own scripts for the modes, their symmetries and their areas", "known_error": "In our tests on 40 insulators, half of 110 measured Raman lines were met within 1.4%, and nine in ten within 7%; the line of largest area was the one that is measured strongest in 8 of 10 crystals (whose spectra we took from memory), and no efficiency was set against a measured one."}, "notes": ["Strongest means of largest area. Widths aren't calculated, and a narrow line may stand taller.", "Only a few kinds of bond are examined in naming a mode's motion, so it may also stretch others.", "Polar modes are given at their transverse frequencies, with only the Raman area that is scattered within about 15 cm⁻¹ of those. Their longitudinal and oblique waves scatter at other frequencies, and are left out of the lines, the total and the shares.", "Stability away from Γ wasn't calculated.", "The remaining notes are on the crystal's structure and ground state.", "The gap in r²SCAN+rVV10 is typically 20 to 30% too narrow, by our tests."], "caution": "Some of these results are doubtful; see the notes after them.", "values": {"lines_allowed_by_symmetry": 66, "strongest_line_cm-1": 108, "strongest_line_percent_of_area": 23, "strongest_line_efficiency_1e-9_per_cm_per_sr": 89, "total_efficiency_1e-9_per_cm_per_sr": 380, "lines": [{"frequency_cm-1": 43, "symmetry": "B1", "area_percent_of_strongest": null, "kinetic_energy_and_motion": "O 64%, C 18%"}, {"frequency_cm-1": 45, "symmetry": "B2", "area_percent_of_strongest": null, "kinetic_energy_and_motion": "O 70%, Ca 22%; shifts HCO₂ groups"}, {"frequency_cm-1": 60, "symmetry": "E", "area_percent_of_strongest": "<1", "kinetic_energy_and_motion": "O 75%; shifts HCO₂ groups"}, {"frequency_cm-1": 64, "symmetry": "B1", "area_percent_of_strongest": 2, "kinetic_energy_and_motion": "O 52%, Ca 28%, C 17%"}, {"frequency_cm-1": 65, "symmetry": "A1", "area_percent_of_strongest": 2, "kinetic_energy_and_motion": "Ca 43%, O 37%, C 18%"}, {"frequency_cm-1": 76, "symmetry": "E", "area_percent_of_strongest": 3, "kinetic_energy_and_motion": "O 51%, Ca 37%"}, {"frequency_cm-1": 85, "symmetry": "E", "area_percent_of_strongest": 10, "kinetic_energy_and_motion": "O 94%; turns HCO₂ groups"}, {"frequency_cm-1": 93, "symmetry": "B1", "area_percent_of_strongest": 4, "kinetic_energy_and_motion": "O 77%"}, {"frequency_cm-1": 98, "symmetry": "A1", "area_percent_of_strongest": "<1", "kinetic_energy_and_motion": "O 76%, C 19%; shifts HCO₂ groups"}, {"frequency_cm-1": 105, "symmetry": "B1", "area_percent_of_strongest": 3, "kinetic_energy_and_motion": "O 76%, Ca 16%"}, {"frequency_cm-1": 108, "symmetry": "E", "area_percent_of_strongest": "<1", "kinetic_energy_and_motion": "O 64%, C 28%; shifts HCO₂ groups"}, {"frequency_cm-1": 108, "symmetry": "B2", "area_percent_of_strongest": 100, "kinetic_energy_and_motion": "O 96%; turns HCO₂ groups"}, {"frequency_cm-1": 124, "symmetry": "E", "area_percent_of_strongest": 5, "kinetic_energy_and_motion": "O 52%, Ca 22%, C 22%; shifts HCO₂ groups"}, {"frequency_cm-1": 127, "symmetry": "B2", "area_percent_of_strongest": 5, "kinetic_energy_and_motion": "O 78%, C 20%; shifts HCO₂ groups"}, {"frequency_cm-1": 132, "symmetry": "E", "area_percent_of_strongest": "<1", "kinetic_energy_and_motion": "O 86%; turns HCO₂ groups"}, {"frequency_cm-1": 133, "symmetry": "A1", "area_percent_of_strongest": 18, "kinetic_energy_and_motion": "O 81%; turns HCO₂ groups"}, {"frequency_cm-1": 160, "symmetry": "E", "area_percent_of_strongest": 1, "kinetic_energy_and_motion": "O 82%; turns HCO₂ groups"}, {"frequency_cm-1": 169, "symmetry": "B2", "area_percent_of_strongest": "<1", "kinetic_energy_and_motion": "O 51%, Ca 23%, C 23%; shifts HCO₂ groups"}, {"frequency_cm-1": 171, "symmetry": "E", "area_percent_of_strongest": "<1", "kinetic_energy_and_motion": "O 54%, Ca 26%; turns HCO₂ groups"}, {"frequency_cm-1": 171, "symmetry": "B1", "area_percent_of_strongest": 2, "kinetic_energy_and_motion": "O 37%, Ca 32%, C 23%"}, {"frequency_cm-1": 178, "symmetry": "A1", "area_percent_of_strongest": 2, "kinetic_energy_and_motion": "O 99%; turns HCO₂ groups"}, {"frequency_cm-1": 198, "symmetry": "E", "area_percent_of_strongest": 8, "kinetic_energy_and_motion": "O 55%, C 25%, H 16%"}, {"frequency_cm-1": 204, "symmetry": "A1", "area_percent_of_strongest": 16, "kinetic_energy_and_motion": "O 67%, C 20%; shifts HCO₂ groups"}, {"frequency_cm-1": 209, "symmetry": "B1", "area_percent_of_strongest": 33, "kinetic_energy_and_motion": "O 33%, H 25%, Ca 23%; turns HCO₂ groups"}, {"frequency_cm-1": 235, "symmetry": "B1", "area_percent_of_strongest": "<1", "kinetic_energy_and_motion": "O 52%, Ca 27%"}, {"frequency_cm-1": 242, "symmetry": "E", "area_percent_of_strongest": 13, "kinetic_energy_and_motion": "O 47%, Ca 19%, H 18%; turns HCO₂ groups"}, {"frequency_cm-1": 247, "symmetry": "B2", "area_percent_of_strongest": "<1", "kinetic_energy_and_motion": "O 83%; turns HCO₂ groups"}, {"frequency_cm-1": 250, "symmetry": "A1", "area_percent_of_strongest": 27, "kinetic_energy_and_motion": "C 35%, O 34%, H 27%; turns HCO₂ groups"}, {"frequency_cm-1": 264, "symmetry": "E", "area_percent_of_strongest": "<1", "kinetic_energy_and_motion": "O 42%, C 29%"}, {"frequency_cm-1": 284, "symmetry": "E", "area_percent_of_strongest": 5, "kinetic_energy_and_motion": "O 35%, Ca 23%, C 21%; turns HCO₂ groups"}, {"frequency_cm-1": 298, "symmetry": "B2", "area_percent_of_strongest": "<1", "kinetic_energy_and_motion": "C 42%, H 38%, O 15%; turns HCO₂ groups"}, {"frequency_cm-1": 303, "symmetry": "E", "area_percent_of_strongest": "<1", "kinetic_energy_and_motion": "Ca 48%, O 38%"}, {"frequency_cm-1": 306, "symmetry": "A1", "area_percent_of_strongest": 4, "kinetic_energy_and_motion": "Ca 42%, O 37%, C 15%"}, {"frequency_cm-1": 309, "symmetry": "B1", "area_percent_of_strongest": "<1", "kinetic_energy_and_motion": "Ca 49%, O 40%"}, {"frequency_cm-1": 309, "symmetry": "B2", "area_percent_of_strongest": "<1", "kinetic_energy_and_motion": "Ca 48%, O 36%"}, {"frequency_cm-1": 310, "symmetry": "E", "area_percent_of_strongest": "<1", "kinetic_energy_and_motion": "Ca 46%, O 35%"}, {"frequency_cm-1": 792, "symmetry": "A1", "area_percent_of_strongest": 5, "kinetic_energy_and_motion": "O 71%, C 27%; bends HCO₂ groups"}, {"frequency_cm-1": 792, "symmetry": "B1", "area_percent_of_strongest": 3, "kinetic_energy_and_motion": "O 70%, C 27%; bends HCO₂ groups"}, {"frequency_cm-1": 794, "symmetry": "E", "area_percent_of_strongest": "<1", "kinetic_energy_and_motion": "O 71%, C 27%; bends HCO₂ groups"}, {"frequency_cm-1": 801, "symmetry": "E", "area_percent_of_strongest": "<1", "kinetic_energy_and_motion": "O 72%, C 26%; bends HCO₂ groups"}, {"frequency_cm-1": 804, "symmetry": "B2", "area_percent_of_strongest": "<1", "kinetic_energy_and_motion": "O 72%, C 25%; bends HCO₂ groups"}, {"frequency_cm-1": 1081, "symmetry": "B2", "area_percent_of_strongest": "<1", "kinetic_energy_and_motion": "H 59%, C 35%; bends HCO₂ groups"}, {"frequency_cm-1": 1082, "symmetry": "E", "area_percent_of_strongest": 2, "kinetic_energy_and_motion": "H 58%, C 36%; bends HCO₂ groups"}, {"frequency_cm-1": 1085, "symmetry": "B1", "area_percent_of_strongest": 1, "kinetic_energy_and_motion": "H 57%, C 37%; bends HCO₂ groups"}, {"frequency_cm-1": 1085, "symmetry": "E", "area_percent_of_strongest": "<1", "kinetic_energy_and_motion": "H 58%, C 36%; bends HCO₂ groups"}, {"frequency_cm-1": 1085, "symmetry": "A1", "area_percent_of_strongest": 3, "kinetic_energy_and_motion": "H 59%, C 36%; bends HCO₂ groups"}, {"frequency_cm-1": 1365, "symmetry": "B1", "area_percent_of_strongest": "<1", "kinetic_energy_and_motion": "H 69%, O 23%; bends HCO₂ groups"}, {"frequency_cm-1": 1373, "symmetry": "E", "area_percent_of_strongest": 6, "kinetic_energy_and_motion": "H 73%, O 20%; bends HCO₂ groups"}, {"frequency_cm-1": 1392, "symmetry": "B2", "area_percent_of_strongest": "<1", "kinetic_energy_and_motion": "H 80%, O 16%; bends HCO₂ groups"}, {"frequency_cm-1": 1393, "symmetry": "E", "area_percent_of_strongest": 5, "kinetic_energy_and_motion": "H 82%; bends HCO₂ groups"}, {"frequency_cm-1": 1394, "symmetry": "A1", "area_percent_of_strongest": 4, "kinetic_energy_and_motion": "H 82%; bends HCO₂ groups"}, {"frequency_cm-1": 1405, "symmetry": "B1", "area_percent_of_strongest": 12, "kinetic_energy_and_motion": "O 50%, C 33%, H 17%; stretches C–O symmetrically"}, {"frequency_cm-1": 1406, "symmetry": "E", "area_percent_of_strongest": "<1", "kinetic_energy_and_motion": "O 51%, C 35%; stretches C–O symmetrically"}, {"frequency_cm-1": 1409, "symmetry": "B2", "area_percent_of_strongest": "<1", "kinetic_energy_and_motion": "O 52%, C 36%; stretches C–O symmetrically"}, {"frequency_cm-1": 1413, "symmetry": "A1", "area_percent_of_strongest": 49, "kinetic_energy_and_motion": "O 54%, C 36%; stretches C–O symmetrically"}, {"frequency_cm-1": 1419, "symmetry": "E", "area_percent_of_strongest": "<1", "kinetic_energy_and_motion": "O 52%, C 37%; stretches C–O symmetrically"}, {"frequency_cm-1": 1583, "symmetry": "A1", "area_percent_of_strongest": 1, "kinetic_energy_and_motion": "C 70%, O 25%; stretches C–O antisymmetrically"}, {"frequency_cm-1": 1596, "symmetry": "B1", "area_percent_of_strongest": "<1", "kinetic_energy_and_motion": "C 67%, O 23%; stretches C–O antisymmetrically"}, {"frequency_cm-1": 1600, "symmetry": "E", "area_percent_of_strongest": "<1", "kinetic_energy_and_motion": "C 69%, O 25%; stretches C–O antisymmetrically"}, {"frequency_cm-1": 1625, "symmetry": "E", "area_percent_of_strongest": "<1", "kinetic_energy_and_motion": "C 68%, O 25%; stretches C–O antisymmetrically"}, {"frequency_cm-1": 1638, "symmetry": "B2", "area_percent_of_strongest": "<1", "kinetic_energy_and_motion": "C 68%, O 26%; stretches C–O antisymmetrically"}, {"frequency_cm-1": 2986, "symmetry": "B1", "area_percent_of_strongest": 1, "kinetic_energy_and_motion": "H 92%; stretches C–H"}, {"frequency_cm-1": 2986, "symmetry": "E", "area_percent_of_strongest": "<1", "kinetic_energy_and_motion": "H 92%; stretches C–H"}, {"frequency_cm-1": 2995, "symmetry": "B2", "area_percent_of_strongest": "<1", "kinetic_energy_and_motion": "H 92%; stretches C–H"}, {"frequency_cm-1": 2996, "symmetry": "E", "area_percent_of_strongest": 10, "kinetic_energy_and_motion": "H 92%; stretches C–H"}, {"frequency_cm-1": 2996, "symmetry": "A1", "area_percent_of_strongest": 62, "kinetic_energy_and_motion": "H 92%; stretches C–H"}], "optical_modes_by_where_symmetry_allows_them": {"Raman": "13A1 + 14B1 + 13B2", "infrared": "13A2", "Raman and infrared": "26E"}, "mean_electronic_permittivity": 2.43}, "structure": {"cell": {"a": 6.793, "c": 8.912}, "sites": [["Ca", "4a", 0.211, 0.211, 0], ["H", "8b", 0.1086, 0.6733, 0.1855], ["C", "8b", 0.1806, 0.701, 0.0766], ["O", "8b", 0.0552, 0.2784, 0.245], ["O", "8b", 0.1251, 0.7843, 0.4612]], "relaxed_in": "r²SCAN+rVV10", "starting_structure": "a measured one from the Crystallography Open Database"}, "ground_state": {"method": "r²SCAN+rVV10", "program": "dft", "energy_above_hull_meV_per_atom": 147, "magnetic_order": "none"}, "notes_on_the_results": {"notes": ["Its lines under 50 cm⁻¹ aren't counted among the strongest, in the shares or in the efficiencies. They lie close to the laser's own line, and their areas go nearly as the inverse square of an unsure frequency. As calculated, and in percent of the strongest line above 50 cm⁻¹, those areas are 17 at 43 and 3 at 45 cm⁻¹.", "For the three strongest lines above 50 cm⁻¹, the sites with at least 15% of the kinetic energy are: O2 (68%) and O1 (28%) in the B2 line at 108 cm⁻¹; H (92%) in the A1 line at 2996 cm⁻¹; C (36%), O2 (32%) and O1 (22%) in the A1 line at 1413 cm⁻¹. An element's sites are numbered in the structure's order.", "The polar mode at 40 cm⁻¹ is so soft that a small error in the forces would move it far."]}, "run_times": {"this_property": ["r²SCAN+rVV10 finite-difference Γ-point phonons with their ground state (36 atoms, 36 k-points): 1.9 min on 16 vCPUs (AMD EPYC).", "r²SCAN DFPT permittivity and Born charges with their ground state (36 atoms, 36 k-points, further k-points of its own for the field's response): 15 s on 16 vCPUs (AMD EPYC).", "r²SCAN DFPT Raman tensors and χ⁽²⁾ with their ground state (36 atoms, 18 k-points, further k-points of its own for the field's response): 2.1 min on 16 vCPUs (Intel Xeon).", "Together these used 68 vCPU-minutes."]}}